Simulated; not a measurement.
{"formula": "La2Cu4GaSi3", "space_group": "P-4m2", "property": "Bader charges", "method": {"name": "r²SCAN, with Bader's analysis of the density", "program": "our DFT code", "known_error": "In our tests on over 100 crystals, our DFT code's and VASP's mean charges of an element differed by 0.01 e in the median, and by about 0.3 e at most, in perchlorates, where our DFT code's match a calculation with all the electrons."}, "notes": ["Sites are numbered by element in the order of the structure's list, and are given only where an element's atoms differ by 0.05 e or more.", "A Bader charge is not an oxidation state: in a salt it's usually smaller, and in an alloy it also counts how the atoms share the space.", "Our own script averages the atoms' charges, and gives any maximum of the density on a bond between two like atoms of a non-metal or metalloid to those atoms.", "Electrons between the atoms, as in an electride, count as an atom's unless the density has a maximum there."], "values": {"mean_charges_e": {"La": 1.52, "Cu": -0.42, "Ga": -0.04, "Si": -0.45}, "charges_of_unlike_sites_e": {"Cu1": -0.32, "Cu2": -0.31, "Cu3": -0.52, "Si1": -0.36, "Si2": -0.49}, "mean_basin_volumes_Å3": {"La": 20.7, "Cu": 15.0, "Ga": 16.4, "Si": 18.4}}, "structure": {"cell": {"a": 4.159, "c": 9.995}, "sites": [["La", "2g", 0, 0.5, 0.2447], ["Cu", "1a", 0, 0, 0], ["Cu", "1b", 0.5, 0.5, 0], ["Cu", "2g", 0, 0.5, 0.6316], ["Ga", "1c", 0.5, 0.5, 0.5], ["Si", "1d", 0, 0, 0.5], ["Si", "2g", 0, 0.5, 0.8738]], "relaxed_in": "r²SCAN", "starting_structure": "a calculated one from the Alexandria database"}, "ground_state": {"method": "r²SCAN", "program": "our DFT code", "energy_above_hull_meV_per_atom": 26, "magnetic_order": "none"}, "run_times": {"this_property": ["Our DFT code, r²SCAN single point with Bader charges (10 atoms, 576 k-points): 56 s on 4 vCPUs (AMD EPYC)."]}}